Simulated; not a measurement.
{"title": "Selective deposition: a molecule's loss from a full layer of Hhfac [hexafluoroacetylacetone (enol)] on amorphous HfO₂ with 6.7 OH per nm², by heat", "notation": "A star marks what is bound to the surface. Where an atom or a bond is called the face's, it may be the layer's.", "scope": "Only a few sorts of loss were searched, and “the by-product” is whatever leaves the layer. The molecule's going back as it came isn't among them. A step that takes a proton of the face's was tried only for a molecule with one nearby. No other isomer of what leaves was searched.", "series": [{"series": "Selective deposition: a molecule's loss from a layer of Hhfac [hexafluoroacetylacetone (enol)] on each surface, by heat", "what_changes": "the surface"}, {"series": "Selective deposition: a molecule's loss from a layer of each inhibitor on amorphous HfO₂ with 6.7 OH per nm², by heat", "what_changes": "the inhibitor"}], "method": {"slab": "The slab was cut from a glass that the learned potential PET-MAD-S 1.6 quenched from the melt, and that r²SCAN+rVV10 relaxed to zero stress. Its lower part is held, and carries three split water molecules. That potential placed the water, and annealed the slab, and r²SCAN+rVV10 then chose among several forms. It carries a layer of C₅HO₂F₆ from Hhfac, held by O–Hf bonds, in place of some of the face's OH (Hhfac + OH* → C₅HO₂F₆* + H₂O), with 3 in the cell, or 2.5 per nm². Learned potentials proposed that packing, and it's full by our own criterion. For each sort of loss up to three molecules were tried, from the half that the potential finds better held (or the nearest pairs, for a disulfide), and the easiest is given. A weaker one may go sooner, and the last ones later. For this record DFT relaxed all but the 49 held atoms of the slab's 141 (Hf₂₈C₁₅H₁₄O₆₆F₁₈), in a periodic cell of 11.05 by 10.82 Å at 92° (1.19 nm²) that is 30 Å high.", "dft": "Plane-wave PAW DFT, with a cutoff of 570 eV (around which the plane waves fade out), the Γ point alone, Gaussian smearing of 0.01 eV and a dipole correction. Each gas is one molecule in a box, at the same cutoff. Structures were converged on r²SCAN+rVV10's own forces, to 0.03 eV/Å unless a doubt says otherwise, by our optimiser, in which a learned potential only chooses the next point. Each energy is then a single point with a search for lower electronic states, magnetic ones included. The values in HSE06-D3(BJ), optB88-vdW, rev-vdW-DF2 and ωB97M-V are such single points on r²SCAN+rVV10's structures, and not those methods' own minima or saddles.", "search_for_reactions": "The sorts of reaction were chosen by rule, from the molecule's groups and the face's sites. Each was searched with the potential PET-MAD (PET-MAD-S 1.6, learned from r²SCAN without spin), with D3(BJ) added, from many conformers at a few sites of each kind, by climbing from half-made bonds and by driving them. DFT followed the likeliest paths of the likeliest sorts, going by their tops and by how firmly their products are held. A product is its own path's, and a lower one may lie at another site. A saddle has a negative curvature in DFT, and was followed down on both sides. No barrier was searched for between the layer and a path's own start. A lower path, or another reaction altogether, may exist.", "warnings": "The optimiser's points go through the program's interface for dynamics, which can warn of a trajectory's energy whenever the search jumps to an unrelated structure. A real change of electronic state at a given structure shows against its single point, and is then listed as a doubt.", "states": "All of these are r²SCAN+rVV10's, unless a key names another method. An atom's number is its place in the cell, and a bonded neighbour is any atom within about 1.3 times the sum of the covalent radii, which at a saddle can be a mere contact. Energies count from the surface before the step, with any arriving gas far away. An imaginary wavenumber is from DFT's curvature along a direction that the optimiser's model gave, so its size is a lower limit. A slab's gap and edges are those of the whole thin slab at its k-points, surface states and underside included, so they aren't the material's own. Where a molecule has no bound empty level, its LUMO is a state of its box. The dipole is the whole cell's, and is positive where its positive end is on top. Lists of vibrations hold the other atoms still, and so can give a smaller imaginary one. Positions are those of the molecule and the atoms that hold it, with the vacuum along +z."}, "known_errors": ["This method's transition states missed our check against measurements: r²SCAN+rVV10 put 18 of 19, mostly of small molecules on silicon and metals, lower against the gas than experiments do, and was off by 0.38 eV on average (76% of their mean size, or 3.7 decades in a rate at 250 °C), and rev-vdW-DF2 by 0.30 eV (59%). A second check judged r²SCAN+rVV10's mean errors by pass marks that we fixed beforehand. Its measurements are mostly of small molecules, and its desorptions mostly of weakly bound ones, near 200 K. The 55 free-energy barriers to desorption from metals were 22% off, mostly too high, which passes, but is no better than guessing one value for all (rev-vdW-DF2 was 30% off, mostly too low, and misses). Without Au and Ag r²SCAN+rVV10's error is 32%, which would miss. The 31 on bare oxides and graphite were 18% off, which passes (rev-vdW-DF2 was 29% off, and misses). The 20 prefactors of desorption were 1.5 decades off, mostly too high, which only just passes, but is no better than guessing one value for all. The 16 free-energy barriers to a first reaction on metals were 26% off, mostly too low, which misses (rev-vdW-DF2 was 26% off, mostly too low, and misses). The 14 free-energy barriers to a layer's decomposition on metals were 51% off, mostly too high, which misses, and is no better than guessing one value for all (rev-vdW-DF2 was 50% off, and misses). The worst was four times too high, in a perfect layer that left its fragments no free site, and 3 more layers gave no value. The 10 chances that a precursor reacts at a collision were 4.2 decades off, too high in 8, which misses, and is no better than guessing one value for all (rev-vdW-DF2 was 4.0 decades off, too high in 8, and misses). About half of those references are our estimates from the dose that saturates a face, whereas the calculation is for its best site. The 12 chances that H₂ or CH₄ reacts at a collision with a metal were 1.6 decades off, too high in 12, which passes (rev-vdW-DF2 was 1.0 decades off, too high in 10, and passes). The 43 full layers' densities were 27% off, which misses. On metals the outcome was right for 42 of 43 molecules that react on heating, and 18 of 27 that leave whole, which misses. Another 5 of its slowest cases hadn't ended. No rate was checked for a precursor of Mo, Ru or Hf, on a native oxide, or for any precursor on a layer.", "Outside the rates, energies are electronic ones, extrapolated to no smearing, with no zero-point, thermal or entropy terms and no spin–orbit coupling. They hold for this slab and coverage, and the slab's size wasn't varied for this case.", "The layer is one small, perfect patch, and its neighbours' rearranging adds noise to every energy. A molecule beside a gap, a step or an earlier loss may go much sooner. One that has made further bonds to the face or to its neighbours, which this layer leaves out, may go much later.", "These are calculated steps on ideal slabs, and no forecast of whether or where a film grows, even where the methods agree. A rule that we built on such steps called 22 of 50 published cases of selective deposition rightly (44%), where always saying “no selectivity” gets 25."], "doubts": ["This is one patch of 1.2 nm² of one glass, whose sites differ from each other and from other patches'.", "Some of these results are doubtful; see the notes after them."], "reactions": [{"sort": "leaving with a proton of the face's", "equation": "C₅HF₆O₂* + H* → Hhfac", "reacting_bonds": {"where_the_path's_search_began": "with the proton of an OH bonded to two Hf, for the first molecule that was tried", "bonds_to_form": ["H97–O128"], "bonds_to_break": ["O72–H97"], "bonds_free_to_break_or_stay": ["O128–Hf74", "O128–Hf79", "O132–Hf74"]}, "outcome": "One saddle was found on the path.", "values": [{"quantity": "energy of the highest saddle, from the surface before it", "eV": {"r²SCAN+rVV10": 1.75, "HSE06-D3(BJ)": 1.72, "optB88-vdW": 1.61, "rev-vdW-DF2": 1.59, "ωB97M-V": 1.78}, "agreement": "The slab's 5 methods with dispersion agree on the sign, and span 0.19 eV, or 11% of r²SCAN+rVV10's value."}, {"quantity": "reaction energy with all the products on the surface, from the surface before it", "eV": {"r²SCAN+rVV10": 1.73, "HSE06-D3(BJ)": 1.7, "optB88-vdW": 1.59, "rev-vdW-DF2": 1.57, "ωB97M-V": 1.79}, "agreement": "The slab's 5 methods with dispersion agree on the sign, and span 0.22 eV, or 13% of r²SCAN+rVV10's value."}, {"quantity": "reaction energy with the by-product in the gas, from the surface before it", "eV": {"r²SCAN+rVV10": 2.43, "HSE06-D3(BJ)": 2.05, "optB88-vdW": 2.41, "rev-vdW-DF2": 1.94, "ωB97M-V": 2.55}, "agreement": "The slab's 5 methods with dispersion agree on the sign, and span 0.61 eV, or 25% of r²SCAN+rVV10's value."}, {"quantity": "desorption energy of the by-product, which includes the surface's relaxation afterwards, with no barrier searched for", "eV": {"r²SCAN+rVV10": 0.7, "HSE06-D3(BJ)": 0.35, "optB88-vdW": 0.82, "rev-vdW-DF2": 0.38, "ωB97M-V": 0.76}, "agreement": "The slab's 5 methods with dispersion agree on the sign, and span 0.47 eV, or 67% of r²SCAN+rVV10's value."}], "states": [{"state": "the path's start", "is": "a minimum", "energy_eV": 0.0, "lengths_Å": {"H97–O128": 3.72, "O72–H97": 0.97, "O128–Hf74": 2.53, "O128–Hf79": 2.25, "O132–Hf74": 2.3}}, {"state": "the saddle", "is": "a saddle", "energy_eV": 1.75, "lengths_Å": {"H97–O128": 1.0, "O72–H97": 2.18, "O128–Hf74": 3.2, "O128–Hf79": 2.42, "O132–Hf74": 2.45}, "angles_deg": {"O72–H97–O128": 118, "Hf74–O128–H97": 81, "Hf79–O128–H97": 110}, "imaginary_wavenumber_per_cm": 288, "bonded_neighbours_Å": {"O72": "Hf55 1.94, Hf74 2.05", "Hf74": "O66 1.97, O72 2.05, O51 2.08, O58 2.11, O77 2.31, O82 2.36, O132 2.45", "Hf79": "O51 2.00, O65 2.05, O53 2.12, O75 2.15, O78 2.16, O81 2.33, O128 2.42", "H97": "O128 1.00", "O128": "H97 1.00, C129 1.33, Hf79 2.42", "O132": "C131 1.22, Hf74 2.45"}, "bader_charges_e": {"O72": -1.27, "Hf74": 2.75, "Hf79": 2.69, "H97": 0.68, "O128": -1.25, "O132": -1.15}, "gap_eV": {"r²SCAN+rVV10": 1.51, "HSE06-D3(BJ)": 2.55}, "dipole_e_Å": 0.57}, {"state": "the path's end", "is": "a minimum", "energy_eV": 1.73, "lengths_Å": {"H97–O128": 1.03, "O72–H97": 2.49, "O128–Hf74": 3.28, "O128–Hf79": 2.39, "O132–Hf74": 2.41}, "bonded_neighbours_Å": {"O72": "Hf55 1.92, Hf74 2.05", "Hf74": "O66 1.97, O72 2.05, O51 2.07, O58 2.12, O77 2.31, O82 2.37, O132 2.41", "Hf79": "O51 2.00, O65 2.05, O53 2.12, O75 2.15, O78 2.16, O81 2.32, O128 2.39", "H97": "O128 1.03", "O128": "H97 1.03, C129 1.33, Hf79 2.39", "O132": "C131 1.22, Hf74 2.41"}, "bader_charges_e": {"O72": -1.25, "Hf74": 2.75, "Hf79": 2.69, "H97": 0.67, "O128": -1.26, "O132": -1.15}, "gap_eV": {"r²SCAN+rVV10": 1.5, "HSE06-D3(BJ)": 2.54}, "dipole_e_Å": 0.61}, {"state": "the surface after the step", "is": "a minimum", "bonded_neighbours_Å": {"O72": "Hf55 1.95, Hf74 1.98", "Hf74": "O66 1.97, O72 1.98, O51 2.04, O58 2.11, O82 2.21, O77 2.30", "Hf79": "O51 2.03, O65 2.05, O53 2.12, O75 2.14, O78 2.15, O81 2.30, O100 2.42"}, "bader_charges_e": {"O72": -1.27, "Hf74": 2.72, "Hf79": 2.69}, "gap_eV": {"r²SCAN+rVV10": 1.84, "HSE06-D3(BJ)": 2.85}, "band_edges_from_the_vacuum_eV": {"r²SCAN+rVV10": {"highest_filled": -5.86, "lowest_empty": -4.02}, "HSE06-D3(BJ)": {"highest_filled": -6.52, "lowest_empty": -3.67}}, "dipole_e_Å": 0.42, "other_bonds_since_the_reactants": "Hf79–O100 formed"}, {"state": "the leaving gas", "is": "a molecule of C₅H₂O₂F₆", "lengths_Å": {"H97–O128": 1.02}, "bonded_neighbours_Å": {"H97": "O128 1.02", "O128": "H97 1.02, C129 1.30", "O132": "C131 1.24"}, "bader_charges_e": {"H97": 0.65, "O128": -1.16, "O132": -1.15}, "homo_lumo_gap_eV": {"r²SCAN+rVV10": 3.71, "HSE06-D3(BJ)": 4.61}}], "vibrations_at_its_top": {"method": "r²SCAN+rVV10, harmonic, with imaginary wavenumbers written as negative", "moving_atoms": "C5H2F6O4", "zero_point_energy_less_the_reactants_eV": -0.04, "wavenumbers_per_cm": [3191, 3047, 1727, 1638, 1488, 1408, 1312, 1253, 1196, 1181, 1151, 1121, 1118, 1070, 1001, 923, 847, 814, 753, 730, 704, 697, 660, 583, 572, 528, 520, 504, 446, 440, 393, 380, 359, 333, 308, 279, 278, 248, 226, 217, 184, 132, 106, 98, 87, 73, 59, 58, 46, 39, -297]}, "positions_Å": {"the saddle": "O51 3.74 2.71 14.67; O53 -0.05 3.16 14.17; Hf55 4.52 5.37 16.95; O58 4.44 0.18 14.55; O65 2.06 4.12 13.19; O66 6.50 1.94 15.05; O72 4.79 3.45 16.96; Hf74 4.83 1.61 16.05; O75 1.50 1.21 15.12; O77 6.47 0.12 16.72; O78 0.78 5.01 15.84; Hf79 1.87 3.32 15.06; O81 3.22 5.18 15.47; O82 3.40 -0.17 16.65; H97 2.80 3.33 17.83; O128 2.14 2.72 17.39; C129 1.68 1.85 18.29; C130 2.39 1.34 19.31; C131 3.84 1.39 19.41; O132 4.63 1.44 18.48; C133 4.42 1.37 20.84; F134 4.28 2.59 21.38; F135 5.70 1.04 20.85; F136 3.75 0.50 21.62; C137 0.20 1.48 18.15; F138 0.09 0.21 17.78; F139 -0.43 1.62 19.32; F140 -0.42 2.26 17.25; H141 1.86 0.82 20.09", "the surface after the step": "O51 3.74 2.67 14.66; O53 -0.06 3.17 14.20; Hf55 4.45 5.09 16.78; O58 4.48 0.02 14.54; O65 2.05 4.07 13.16; O66 6.50 1.86 14.92; O72 4.97 3.22 17.00; Hf74 4.85 1.55 15.95; O75 1.51 1.22 15.12; O77 6.51 0.16 16.74; O78 0.79 5.05 15.79; Hf79 1.87 3.33 15.07; O81 3.26 5.15 15.20; O82 3.39 0.07 16.71; O100 2.51 3.83 17.35"}}], "notes_on_the_results": {"doubts": ["The layer is crowded, in that its weakest molecule gains 0.3 eV less than a lone one in r²SCAN+rVV10. Any one molecule's loss can relieve that, so a fast loss may only thin the layer."]}, "run_times": ["r²SCAN+rVV10 relaxation, with the learned potential PET-MAD choosing the steps, 2 runs (126 to 141 atoms): 102 to 150 s each on 16 vCPUs (AMD EPYC).", "r²SCAN+rVV10 single point, with a search for lower electronic states, 6 runs (126 to 141 atoms): 210 to 406 s each on 16 vCPUs (AMD EPYC, Intel Xeon).", "search for the step's paths with the learned potential PET-MAD and D3(BJ) (141 atoms): 4,519 s on 32 vCPUs (AMD EPYC).", "r²SCAN+rVV10 search for saddles and their ends in the DFT code, with the learned potential PET-MAD choosing the steps (141 atoms): 495 s on 16 vCPUs (AMD EPYC).", "r²SCAN+rVV10 relaxation of a molecule in the DFT code, with the learned potential PET-MAD choosing the steps (15 atoms): 42 s on 8 vCPUs (AMD EPYC).", "r²SCAN+rVV10 single point of a molecule in the DFT code, with a search for lower electronic states (15 atoms): 41 s on 8 vCPUs (AMD EPYC).", "rev-vdW-DF2 single point of a molecule in the DFT code, with a search for lower electronic states (15 atoms): 35 s on 8 vCPUs (AMD EPYC).", "optB88-vdW single point of a molecule in the DFT code, with a search for lower electronic states (15 atoms): 48 s on 8 vCPUs (AMD EPYC).", "HSE06-D3(BJ) single point of a molecule in the DFT code, with a search for lower electronic states (15 atoms): 9 s on one H200.", "ωB97M-V single point of a molecule in the DFT code, with a search for lower electronic states (15 atoms): 16 s on one H200.", "rev-vdW-DF2 single point, with a search for lower electronic states (141 atoms): 78 s on 16 vCPUs (AMD EPYC).", "optB88-vdW single point, with a search for lower electronic states (141 atoms): 66 s on 16 vCPUs (AMD EPYC).", "HSE06-D3(BJ) single point, with a search for lower electronic states (141 atoms): 20 s on one H200.", "ωB97M-V single point, with a search for lower electronic states (141 atoms): 49 s on one H200.", "rev-vdW-DF2 single points on 3 structures in the DFT code, with a search for lower electronic states (141 atoms): 290 s on 16 vCPUs (AMD EPYC).", "optB88-vdW single points on 3 structures in the DFT code, with a search for lower electronic states (141 atoms): 193 s on 16 vCPUs (AMD EPYC).", "HSE06-D3(BJ) single points on 3 structures in the DFT code, with a search for lower electronic states (141 atoms): 58 s on one H200.", "ωB97M-V single points on 3 structures in the DFT code, with a search for lower electronic states (141 atoms): 141 s on one H200.", "r²SCAN+rVV10 force constants by finite differences in the DFT code, 9 runs (126 to 141 atoms): 196 to 1,059 s each on 16 vCPUs (AMD EPYC, Intel Xeon).", "r²SCAN+rVV10 force constants by finite differences in the DFT code (15 atoms): 415 s on 8 vCPUs (AMD EPYC)."]}